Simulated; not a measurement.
{"material": "AlAs₀.₈₇₅Sb₀.₁₂₅/Si₀.₀₃₁₂₅Ge₀.₉₆₈₇₅ on Ge(110)", "family": "junctions between semiconductors of different families", "design": {"substrate": "Ge", "face": "110", "first": "AlAs0.875Sb0.125", "second": "Si0.03125Ge0.96875"}, "junction": "AlAs₀.₈₇₅Sb₀.₁₂₅/Si₀.₀₃₁₂₅Ge₀.₉₆₈₇₅ on Ge(110)", "substrate": "Ge", "face": "110", "method": "VASP. Each layer is strained to the substrate's lattice and relaxed in r²SCAN+rVV10. Its band edges are HSE06's, plus the shift that spin–orbit coupling gives the valence edge in r²SCAN. A superlattice of the two, relaxed in r²SCAN, lines them up. An alloy's conduction edge is the centre of its lowest unfolded valley. Its valence edge comes from the centre of its cell's three top levels, split again by the standard three-band formula, with its parents' calculated splitting under this strain and the cell's own strength of spin–orbit coupling.", "check_against_measurements": {"summary": "Against 14 measured junctions between families, the barrier for holes missed by 0.38 eV on average and by up to 0.75. Ten have germanium or its tin alloy as one side, six of them from one laboratory, and all ten steps came out too large in size. Only two join a III–V to a II–VI, and both came out about 0.2 eV too small. The other two, with silicon and copper chloride, came out 0.6 eV too small, and silicon-rich layers were left out of these rules after that was seen. Ten were measured on (001), where the offset depends on the interface's make-up, and all were calculated on (110). Barriers for electrons missed by 0.34 on average, their changes were no better than predicting none, and the gaps weren't scored.", "properties": {"barrier for holes": {"bar": "missed, with values 0.38 eV off on average against a bar of 0.34, though its error in a change is 0.17 where predicting no change has 0.49", "least_change_taken_as_resolved": "0.65 eV"}}, "failed": {"barrier for electrons": "an error in a change of 0.34 eV, against a bar of 0.17 and 0.33 for predicting no change"}}, "limits": "The atoms are at rest and the interfaces abrupt. Each layer is taken as coherent and uniform, whether or not it could be grown so. This method's gaps are mostly too small, by up to about 0.3 eV in cubic III–V compounds, 0.5 in cubic II–VI ones and 0.9 in ZnO, so it can close a narrow gap that is really open. Real interfaces between families mix and dope each other, which is left out. Against the centre of the top levels in cells of 256 atoms, in r²SCAN without spin–orbit coupling, an alloy's valence edge was mostly within 0.04 eV, but up to 0.12 too low in alloys of very unlike anions, whose highest, partly localised level lay up to 0.18 above it. The small cell also mixes the valleys, so the conduction edge can lie 0.3 eV above the cell's lowest level, and is then uncertain by about 0.1.", "definition": "A barrier is the step in energy that a carrier meets in passing from the first layer into the second, as the mean of the superlattice's two interfaces. For electrons it is the second layer's conduction edge less the first's, and for holes the first layer's valence edge less the second's.", "barriers_eV": {"HSE06": {"electrons": 0.068, "holes": -0.956}, "HSE06 with spin–orbit coupling": {"electrons": 0.068, "holes": -0.941}}, "alignment_as_calculated": "of type II, with electrons in the first layer and holes in the second, whose edges lie 0.66 eV apart, though its smaller barrier is near enough to zero for the method's error to change the type", "first_layer": {"material": "AlAs0.875Sb0.125", "cell": "one special quasirandom structure of 32 atoms", "unstrained_a_by_Vegards_law_A": 5.728, "mean_strain_in_plane_percent": -1.36, "strain_along_growth_axis_percent": 0.9, "mean_tensile_stress_in_plane_GPa": -2.2, "mean_bond_lengths_A": {"Al–As": 2.449, "Al–Sb": 2.589}, "band_gap_eV": {"HSE06": 1.699, "HSE06 with spin–orbit coupling": 1.596}, "HSE06_valleys_above_conduction_edge_eV": {"X": [0.11, 0.08, 0.0], "Δ": [0.23, 0.23, 0.14], "L": [0.99, 0.97, 0.76, 0.75], "Γ": [0.89]}, "splitting_of_top_two_valence_bands_from_its_parents_under_this_strain_eV": 0.105, "small_cells_own_highest_level_above_the_valence_edge_eV": 0.016, "structure_before_relaxing": {"cell_A": [[7.99, 0.0, 0.0], [0.0, 11.3, 0.0], [0.0, 0.0, 8.168]], "symbols": ["Al", "As", "Al", "As", "Al", "As", "Al", "As", "Al", "As", "Al", "As", "Al", "As", "Al", "As", "Al", "As", "Al", "As", "Al", "Sb", "Al", "As", "Al", "As", "Al", "As", "Al", "As", "Al", "Sb"], "positions_A": [[0.0, 0.0, 1.021], [0.0, 1.412, 3.063], [1.998, 2.825, 3.063], [1.998, 4.238, 1.021], [0.0, 0.0, 5.105], [0.0, 1.412, 7.147], [1.998, 2.825, 7.147], [1.998, 4.238, 5.105], [0.0, 5.65, 1.021], [0.0, 7.062, 3.063], [1.998, 8.475, 3.063], [1.998, 9.888, 1.021], [0.0, 5.65, 5.105], [0.0, 7.062, 7.147], [1.998, 8.475, 7.147], [1.998, 9.888, 5.105], [3.995, 0.0, 1.021], [3.995, 1.412, 3.063], [5.993, 2.825, 3.063], [5.993, 4.238, 1.021], [3.995, 0.0, 5.105], [3.995, 1.412, 7.147], [5.993, 2.825, 7.147], [5.993, 4.238, 5.105], [3.995, 5.65, 1.021], [3.995, 7.062, 3.063], [5.993, 8.475, 3.063], [5.993, 9.888, 1.021], [3.995, 5.65, 5.105], [3.995, 7.062, 7.147], [5.993, 8.475, 7.147], [5.993, 9.888, 5.105]]}, "structure_after_relaxing": {"cell_A": [[7.99, 0.0, 0.0], [0.0, 11.3, 0.0], [0.0, 0.0, 8.174]], "symbols": ["Al", "As", "Al", "As", "Al", "As", "Al", "As", "Al", "As", "Al", "As", "Al", "As", "Al", "As", "Al", "As", "Al", "As", "Al", "Sb", "Al", "As", "Al", "As", "Al", "As", "Al", "As", "Al", "Sb"], "positions_A": [[0.009, 0.009, 1.03], [0.015, 1.432, 3.048], [1.991, 2.862, 3.049], [1.983, 4.255, 1.041], [0.094, 0.097, 5.107], [0.019, 1.427, 7.174], [1.906, 2.946, 7.164], [1.984, 4.259, 5.088], [0.015, 5.66, 1.036], [0.02, 7.022, 3.05], [1.981, 8.457, 3.06], [1.979, 9.848, 1.038], [0.001, 5.682, 5.095], [0.019, 7.026, 7.168], [1.998, 8.478, 7.159], [1.968, 9.84, 5.093], [3.992, -0.077, 1.119], [3.98, 1.443, 3.037], [6.001, 2.841, 3.065], [6.008, 4.256, 1.04], [3.887, 0.012, 4.999], [3.985, 1.424, 7.168], [6.092, 2.923, 7.151], [6.009, 4.258, 5.089], [3.981, 5.637, 1.022], [3.974, 7.022, 3.05], [6.006, 8.374, 2.971], [6.016, 9.856, 1.041], [3.996, 5.66, 5.109], [3.975, 7.023, 7.169], [5.991, 8.398, 7.253], [6.008, 9.851, 5.098]]}}, "second_layer": {"material": "Si0.03125Ge0.96875", "cell": "one special quasirandom structure of 32 atoms", "unstrained_a_by_Vegards_law_A": 5.643, "mean_strain_in_plane_percent": 0.12, "strain_along_growth_axis_percent": -0.03, "mean_tensile_stress_in_plane_GPa": 0.3, "mean_bond_lengths_A": {"Ge–Ge": 2.448, "Si–Ge": 2.41}, "band_gap_eV": {"HSE06": 0.812, "HSE06 with spin–orbit coupling": 0.724}, "HSE06_valleys_above_conduction_edge_eV": {"L": [0.0, 0.0, 0.02, 0.02], "Γ": [0.15], "Δ": [0.22, 0.22, 0.22], "X": [0.4, 0.4, 0.39]}, "splitting_of_top_two_valence_bands_from_its_parents_under_this_strain_eV": 0.01, "small_cells_own_highest_level_above_the_valence_edge_eV": -0.0, "structure_before_relaxing": {"cell_A": [[7.99, 0.0, 0.0], [0.0, 11.3, 0.0], [0.0, 0.0, 7.974]], "symbols": ["Si", "Ge", "Ge", "Ge", "Ge", "Ge", "Ge", "Ge", "Ge", "Ge", "Ge", "Ge", "Ge", "Ge", "Ge", "Ge", "Ge", "Ge", "Ge", "Ge", "Ge", "Ge", "Ge", "Ge", "Ge", "Ge", "Ge", "Ge", "Ge", "Ge", "Ge", "Ge"], "positions_A": [[0.0, 0.0, 0.997], [0.0, 1.412, 2.99], [1.998, 2.825, 2.99], [1.998, 4.238, 0.997], [0.0, 0.0, 4.984], [0.0, 1.412, 6.978], [1.998, 2.825, 6.978], [1.998, 4.238, 4.984], [0.0, 5.65, 0.997], [0.0, 7.062, 2.99], [1.998, 8.475, 2.99], [1.998, 9.888, 0.997], [0.0, 5.65, 4.984], [0.0, 7.062, 6.978], [1.998, 8.475, 6.978], [1.998, 9.888, 4.984], [3.995, 0.0, 0.997], [3.995, 1.412, 2.99], [5.993, 2.825, 2.99], [5.993, 4.238, 0.997], [3.995, 0.0, 4.984], [3.995, 1.412, 6.978], [5.993, 2.825, 6.978], [5.993, 4.238, 4.984], [3.995, 5.65, 0.997], [3.995, 7.062, 2.99], [5.993, 8.475, 2.99], [5.993, 9.888, 0.997], [3.995, 5.65, 4.984], [3.995, 7.062, 6.978], [5.993, 8.475, 6.978], [5.993, 9.888, 4.984]]}, "structure_after_relaxing": {"cell_A": [[7.99, 0.0, 0.0], [0.0, 11.3, 0.0], [0.0, 0.0, 7.978]], "symbols": ["Si", "Ge", "Ge", "Ge", "Ge", "Ge", "Ge", "Ge", "Ge", "Ge", "Ge", "Ge", "Ge", "Ge", "Ge", "Ge", "Ge", "Ge", "Ge", "Ge", "Ge", "Ge", "Ge", "Ge", "Ge", "Ge", "Ge", "Ge", "Ge", "Ge", "Ge", "Ge"], "positions_A": [[-0.0, -0.001, 0.997], [0.0, 1.39, 2.965], [1.993, 2.818, 2.988], [1.998, 4.238, 0.997], [0.0, -0.001, 4.986], [-0.0, 1.39, 7.008], [1.993, 2.818, 6.985], [1.993, 4.231, 4.986], [0.0, 5.649, 0.997], [0.0, 7.063, 2.992], [1.993, 8.481, 2.988], [1.971, 9.91, 0.997], [0.0, 5.649, 4.986], [0.0, 7.063, 6.981], [1.993, 8.481, 6.985], [1.997, 9.888, 4.986], [3.995, -0.0, 0.997], [3.995, 1.414, 2.991], [5.997, 2.818, 2.988], [5.993, 4.238, 0.997], [3.995, -0.0, 4.986], [3.995, 1.414, 6.981], [5.997, 2.818, 6.985], [5.998, 4.231, 4.986], [3.995, 5.65, 0.997], [3.995, 7.07, 2.987], [5.997, 8.481, 2.988], [6.02, 9.91, 0.997], [3.995, 5.649, 4.986], [3.995, 7.07, 6.985], [5.997, 8.481, 6.985], [5.993, 9.888, 4.986]]}}, "superlattice_before_relaxing": {"cell_A": [[7.99, 0.0, 0.0], [0.0, 11.3, 0.0], [0.0, 0.0, 32.303]], "symbols": ["Al", "As", "Al", "As", "Al", "As", "Al", "As", "Al", "As", "Al", "As", "Al", "As", "Al", "As", "Al", "As", "Al", "As", "Al", "Sb", "Al", "As", "Al", "As", "Al", "As", "Al", "As", "Al", "Sb", "Al", "As", "Al", "As", "Al", "As", "Al", "As", "Al", "As", "Al", "As", "Al", "As", "Al", "As", "Al", "As", "Al", "As", "Al", "Sb", "Al", "As", "Al", "As", "Al", "As", "Al", "As", "Al", "Sb", "Si", "Ge", "Ge", "Ge", "Ge", "Ge", "Ge", "Ge", "Ge", "Ge", "Ge", "Ge", "Ge", "Ge", "Ge", "Ge", "Ge", "Ge", "Ge", "Ge", "Ge", "Ge", "Ge", "Ge", "Ge", "Ge", "Ge", "Ge", "Ge", "Ge", "Ge", "Ge", "Si", "Ge", "Ge", "Ge", "Ge", "Ge", "Ge", "Ge", "Ge", "Ge", "Ge", "Ge", "Ge", "Ge", "Ge", "Ge", "Ge", "Ge", "Ge", "Ge", "Ge", "Ge", "Ge", "Ge", "Ge", "Ge", "Ge", "Ge", "Ge", "Ge", "Ge", "Ge"], "positions_A": [[0.009, 0.009, 1.03], [0.015, 1.432, 3.048], [1.991, 2.862, 3.049], [1.983, 4.255, 1.041], [0.094, 0.097, 5.107], [0.019, 1.427, 7.174], [1.906, 2.946, 7.164], [1.984, 4.259, 5.088], [0.015, 5.66, 1.036], [0.02, 7.022, 3.05], [1.981, 8.457, 3.06], [1.979, 9.848, 1.038], [0.001, 5.682, 5.095], [0.019, 7.026, 7.168], [1.998, 8.478, 7.159], [1.968, 9.84, 5.093], [3.992, 11.223, 1.119], [3.98, 1.443, 3.037], [6.001, 2.841, 3.065], [6.008, 4.256, 1.04], [3.887, 0.012, 4.999], [3.985, 1.424, 7.168], [6.092, 2.923, 7.151], [6.009, 4.258, 5.089], [3.981, 5.637, 1.022], [3.974, 7.022, 3.05], [6.006, 8.374, 2.971], [6.016, 9.856, 1.041], [3.996, 5.66, 5.109], [3.975, 7.023, 7.169], [5.991, 8.398, 7.253], [6.008, 9.851, 5.098], [0.009, 0.009, 9.203], [0.015, 1.432, 11.221], [1.991, 2.862, 11.223], [1.983, 4.255, 9.214], [0.094, 0.097, 13.281], [0.019, 1.427, 15.348], [1.906, 2.946, 15.338], [1.984, 4.259, 13.262], [0.015, 5.66, 9.21], [0.02, 7.022, 11.224], [1.981, 8.457, 11.233], [1.979, 9.848, 9.212], [0.001, 5.682, 13.268], [0.019, 7.026, 15.342], [1.998, 8.478, 15.332], [1.968, 9.84, 13.267], [3.992, 11.223, 9.292], [3.98, 1.443, 11.21], [6.001, 2.841, 11.239], [6.008, 4.256, 9.214], [3.887, 0.012, 13.172], [3.985, 1.424, 15.341], [6.092, 2.923, 15.325], [6.009, 4.258, 13.263], [3.981, 5.637, 9.196], [3.974, 7.022, 11.224], [6.006, 8.374, 11.145], [6.016, 9.856, 9.215], [3.996, 5.66, 13.283], [3.975, 7.023, 15.342], [5.991, 8.398, 15.427], [6.008, 9.851, 13.271], [7.99, 11.299, 17.345], [0.0, 1.39, 19.312], [1.993, 2.818, 19.335], [1.998, 4.238, 17.345], [0.0, 11.299, 21.334], [0.0, 1.39, 23.355], [1.993, 2.818, 23.332], [1.993, 4.231, 21.334], [0.0, 5.649, 17.345], [0.0, 7.063, 19.339], [1.993, 8.481, 19.335], [1.971, 9.91, 17.345], [0.0, 5.649, 21.334], [0.0, 7.063, 23.328], [1.993, 8.481, 23.332], [1.997, 9.888, 21.334], [3.995, 11.3, 17.345], [3.995, 1.414, 19.339], [5.997, 2.818, 19.335], [5.993, 4.238, 17.345], [3.995, 11.3, 21.334], [3.995, 1.414, 23.329], [5.997, 2.818, 23.332], [5.998, 4.231, 21.334], [3.995, 5.65, 17.345], [3.995, 7.07, 19.335], [5.997, 8.481, 19.335], [6.02, 9.91, 17.345], [3.995, 5.649, 21.334], [3.995, 7.07, 23.332], [5.997, 8.481, 23.332], [5.993, 9.888, 21.334], [7.99, 11.299, 25.323], [0.0, 1.39, 27.29], [1.993, 2.818, 27.313], [1.998, 4.238, 25.323], [0.0, 11.299, 29.312], [0.0, 1.39, 31.333], [1.993, 2.818, 31.31], [1.993, 4.231, 29.312], [0.0, 5.649, 25.323], [0.0, 7.063, 27.317], [1.993, 8.481, 27.313], [1.971, 9.91, 25.323], [0.0, 5.649, 29.312], [0.0, 7.063, 31.306], [1.993, 8.481, 31.31], [1.997, 9.888, 29.312], [3.995, 11.3, 25.323], [3.995, 1.414, 27.317], [5.997, 2.818, 27.313], [5.993, 4.238, 25.323], [3.995, 11.3, 29.312], [3.995, 1.414, 31.307], [5.997, 2.818, 31.31], [5.998, 4.231, 29.312], [3.995, 5.65, 25.323], [3.995, 7.07, 27.313], [5.997, 8.481, 27.313], [6.02, 9.91, 25.323], [3.995, 5.649, 29.312], [3.995, 7.07, 31.31], [5.997, 8.481, 31.31], [5.993, 9.888, 29.312]]}, "superlattice_after_relaxing": {"cell_A": [[7.99, 0.0, 0.0], [0.0, 11.3, 0.0], [0.0, 0.0, 32.303]], "symbols": ["Al", "As", "Al", "As", "Al", "As", "Al", "As", "Al", "As", "Al", "As", "Al", "As", "Al", "As", "Al", "As", "Al", "As", "Al", "Sb", "Al", "As", "Al", "As", "Al", "As", "Al", "As", "Al", "Sb", "Al", "As", "Al", "As", "Al", "As", "Al", "As", "Al", "As", "Al", "As", "Al", "As", "Al", "As", "Al", "As", "Al", "As", "Al", "Sb", "Al", "As", "Al", "As", "Al", "As", "Al", "As", "Al", "Sb", "Si", "Ge", "Ge", "Ge", "Ge", "Ge", "Ge", "Ge", "Ge", "Ge", "Ge", "Ge", "Ge", "Ge", "Ge", "Ge", "Ge", "Ge", "Ge", "Ge", "Ge", "Ge", "Ge", "Ge", "Ge", "Ge", "Ge", "Ge", "Ge", "Ge", "Ge", "Ge", "Si", "Ge", "Ge", "Ge", "Ge", "Ge", "Ge", "Ge", "Ge", "Ge", "Ge", "Ge", "Ge", "Ge", "Ge", "Ge", "Ge", "Ge", "Ge", "Ge", "Ge", "Ge", "Ge", "Ge", "Ge", "Ge", "Ge", "Ge", "Ge", "Ge", "Ge", "Ge"], "positions_A": [[0.003, -0.041, 1.055], [0.02, 1.357, 3.086], [1.993, 2.786, 3.051], [1.999, 4.175, 1.027], [0.095, 0.014, 5.124], [0.018, 1.347, 7.181], [1.907, 2.861, 7.147], [1.981, 4.188, 5.083], [0.005, 5.582, 1.015], [0.023, 6.932, 3.044], [1.988, 8.373, 3.055], [2.0, 9.83, 1.072], [0.0, 5.611, 5.098], [0.018, 6.952, 7.165], [1.998, 8.398, 7.146], [1.965, 9.757, 5.085], [3.994, 11.26, 1.025], [3.976, 1.368, 3.031], [5.998, 2.748, 3.087], [5.991, 4.17, 1.07], [3.886, -0.08, 4.977], [3.986, 1.337, 7.146], [6.091, 2.84, 7.137], [6.011, 4.187, 5.09], [3.99, 5.593, 1.035], [3.972, 6.935, 3.083], [6.0, 8.28, 2.929], [5.992, 9.826, 1.03], [3.996, 5.579, 5.13], [3.976, 6.949, 7.174], [5.991, 8.323, 7.227], [6.012, 9.765, 5.058], [0.008, -0.072, 9.201], [0.014, 1.352, 11.215], [1.991, 2.777, 11.189], [1.983, 4.176, 9.19], [0.094, 0.0, 13.263], [0.023, 1.356, 15.33], [1.892, 2.922, 15.326], [1.983, 4.173, 13.217], [0.013, 5.579, 9.197], [0.019, 6.944, 11.21], [1.983, 8.374, 11.195], [1.979, 9.772, 9.188], [0.001, 5.591, 13.246], [0.019, 6.982, 15.302], [1.992, 8.453, 15.307], [1.97, 9.759, 13.213], [3.992, 11.144, 9.276], [3.981, 1.361, 11.197], [6.0, 2.758, 11.201], [6.007, 4.176, 9.189], [3.885, -0.073, 13.159], [3.981, 1.397, 15.31], [6.105, 2.884, 15.292], [6.009, 4.174, 13.21], [3.981, 5.556, 9.19], [3.975, 6.942, 11.212], [6.004, 8.295, 11.117], [6.014, 9.777, 9.19], [3.995, 5.572, 13.264], [3.976, 6.991, 15.297], [5.997, 8.36, 15.439], [6.004, 9.766, 13.247], [7.995, 11.338, 17.355], [-0.003, 1.478, 19.292], [1.992, 2.901, 19.337], [1.973, 4.301, 17.338], [-0.001, 11.388, 21.326], [0.001, 1.477, 23.353], [1.994, 2.906, 23.353], [1.998, 4.305, 21.344], [0.005, 5.715, 17.424], [-0.003, 7.175, 19.375], [1.986, 8.577, 19.349], [1.949, 9.917, 17.303], [0.001, 5.719, 21.339], [0.001, 7.144, 23.332], [1.993, 8.567, 23.346], [2.001, 9.98, 21.348], [3.996, 11.248, 17.473], [3.999, 1.498, 19.358], [5.999, 2.913, 19.321], [6.016, 4.297, 17.3], [3.996, 11.397, 21.361], [3.995, 1.503, 23.353], [5.997, 2.906, 23.349], [5.994, 4.307, 21.338], [3.988, 5.672, 17.38], [3.998, 7.174, 19.323], [6.004, 8.585, 19.385], [6.046, 9.915, 17.346], [3.995, 5.733, 21.319], [3.995, 7.152, 23.328], [5.998, 8.564, 23.358], [5.989, 9.982, 21.375], [7.991, 11.385, 25.321], [0.001, 1.471, 27.29], [1.992, 2.903, 27.335], [1.997, 4.325, 25.343], [-0.001, 11.393, 29.317], [-0.003, 1.425, 31.369], [2.0, 2.826, 31.274], [1.996, 4.325, 29.333], [0.001, 5.737, 25.331], [0.001, 7.144, 27.328], [1.992, 8.565, 27.341], [1.969, 9.994, 25.344], [0.002, 5.744, 29.33], [-0.005, 7.087, 31.37], [1.998, 8.491, 31.296], [1.997, 9.98, 29.344], [3.996, 11.382, 25.337], [3.994, 1.498, 27.325], [5.999, 2.902, 27.34], [5.994, 4.325, 25.344], [3.996, 11.392, 29.318], [3.999, 1.424, 31.357], [5.991, 2.84, 31.292], [5.995, 4.328, 29.34], [3.995, 5.736, 25.325], [3.995, 7.154, 27.318], [5.999, 8.562, 27.332], [6.023, 9.994, 25.345], [3.994, 5.745, 29.322], [4.0, 7.083, 31.372], [5.992, 8.5, 31.261], [5.993, 9.982, 29.321]]}, "run_times": ["r²SCAN+rVV10 relaxation of a strained layer in VASP, 2 runs (32 atoms): 1,437 to 2,300 s each on 16 vCPUs (AMD EPYC, Intel Xeon).", "r²SCAN and HSE06 levels of a strained layer in VASP, 2 runs (32 atoms): 780 to 3,986 s each on 16 vCPUs (AMD EPYC).", "r²SCAN levels of a strained layer, without and with spin–orbit coupling, in VASP, 2 runs (32 atoms): 413 to 894 s each on 16 vCPUs (Intel Xeon).", "r²SCAN relaxation of the superlattice in VASP (128 atoms): 1,731 s on 60 vCPUs (AMD EPYC)."]}